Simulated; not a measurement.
{"material": "AlN with In on 16.7% of the cation sites, with the dopants confined to every second basal plane, stress-free", "series": ["AlN with 8 In on cation sites, in a cell of 48 formula units, stress-free: the dopants' arrangement changes", "AlN with 8 X on cation sites, in a cell of 48 formula units, with the dopants confined to every second basal plane, stress-free: the element X changes", "AlN with n In on cation sites, in a cell of 48 formula units, with the dopants confined to every second basal plane, stress-free: the number n changes"], "method": "Plane-wave PAW DFT in our DFT code, with static nuclei, in a neutral periodic cell of 48 formula units, Al40In8N48. Structures were searched with the learned potential PET-MAD, which also proposed the steps, and relaxed on r²SCAN+rVV10's forces at the k-point (¼, ¼, ¼). Values in r²SCAN, PBEsol and LDA are each relaxed again in that functional, on its own lattice, and HSE06's are single points on the r²SCAN+rVV10 structures. Energies, gaps and charges are taken on four k-points that include Γ, after a search for lower electronic states, which also tries spin in the main method, and in the others if the gap is narrow. A gap is between the last filled and the first empty level there, a defect's included. The smooth cutoff is centred at 570 eV, or 510 eV in HSE06. The cell's size and c/a are free, and it keeps its hexagonal or cubic shape. Coordinations are Hoppe's effective ones, with their weighted bond lengths. The layered structure is the wurtzite's own cell, relaxed with each column's mean buckling held at zero, so it needn't be a minimum. Rock salt and zinc blende have a quasi-random arrangement of their own. Two cells' levels are lined up by the mean electrostatic potential at their N atoms. There is no vibrational, surface or interface energy.", "known_errors": ["The checks against measurements give mean differences, for r²SCAN+rVV10 unless another method is named. Our marks were set beforehand. A value's is in brackets, and changes between compositions or stresses have to be within 50% of their size, with 80% going the right way.", "The lattice constant a, against AlScN and GaScN films: 0.8% off on 13 values (mark 1%); the changes are 31% off; 9 of 9 go the right way. This met our marks.", "The ratio c/a, against AlScN, AlBN, GaScN and ZnMgO films: 0.9% off on 20 values (mark 1.5%); the changes are 33% off; 12 of 12 go the right way. This met our marks.", "The HSE06 gap, against AlScN, AlBN, AlYN and ZnMgO films: 12% off on 13 values (mark 10%); the changes are 39% off; 7 of 8 go the right way. This missed our marks.", "The dopant's share past which rock salt is lower than wurtzite, against where it first appears in films: 33% off on 4 values (mark 25%). This missed our marks. It's 49% against 35 to 40% in AlScN, 37% against 58% in ZnMgO, and 19% against 30% in AlCrN.", "Other dopants weren't checked, nor the effects of vacancies or strain.", "VASP's r²SCAN+rVV10 differs by 1% on 7 energies (of 339 meV per formula unit on average).", "In undoped crystals, on 33 energies (of 350 meV per formula unit on average), the differences from the RPA are 3% for r²SCAN+rVV10, 5% for r²SCAN, 9% for PBEsol, 6% for LDA and 4% for HSE06.", "A doped cell's stress-free phases are searched twice, the second time harder. So a lower form may remain.", "Another quasi-random arrangement of the dopants changed 36 energies between phases by 5% on average, and 27 meV per formula unit at most."], "energy_over_the_wurtzite_phase_meV_per_formula_unit": {"layered hexagonal (held flat)": {"r²SCAN+rVV10": 334.2, "r²SCAN": 343.5, "PBEsol": 299.0, "LDA": 303.5, "HSE06": 333.2, "methods_agree_on_the_sign": "yes"}, "rock salt": {"r²SCAN+rVV10": 451.5, "r²SCAN": 495.8, "PBEsol": 372.6, "LDA": 368.5, "HSE06": 460.1, "methods_agree_on_the_sign": "yes"}, "zinc blende": {"r²SCAN+rVV10": 15.6, "r²SCAN": 16.2, "PBEsol": 13.3, "LDA": 12.6, "HSE06": 19.9, "methods_agree_on_the_sign": "yes"}}, "lowest_of_these": {"r²SCAN+rVV10": "wurtzite", "r²SCAN": "wurtzite", "PBEsol": "wurtzite", "LDA": "wurtzite", "HSE06": "wurtzite"}, "changes": {"from": "AlN with In on 16.7% of the cation sites, stress-free", "the wurtzite phase's own energy, in meV per formula unit": {"r²SCAN+rVV10": 17.9, "r²SCAN": 17.8, "PBEsol": 16.3, "LDA": 16.6, "HSE06": 18.0, "methods_agree_on_the_sign": "yes"}, "the layered hexagonal (held flat) phase's energy over the wurtzite phase's, in meV per formula unit": {"r²SCAN+rVV10": 21.9, "r²SCAN": 21.7, "PBEsol": 19.7, "LDA": 20.4, "HSE06": 20.6, "methods_agree_on_the_sign": "yes"}, "the rock salt phase's energy over the wurtzite phase's, in meV per formula unit": {"r²SCAN+rVV10": -17.9, "r²SCAN": -17.8, "PBEsol": -16.3, "LDA": -16.7, "HSE06": -18.0, "methods_agree_on_the_sign": "yes"}, "the zinc blende phase's energy over the wurtzite phase's, in meV per formula unit": {"r²SCAN+rVV10": -17.9, "r²SCAN": -17.8, "PBEsol": -16.3, "LDA": -16.6, "HSE06": -17.9, "methods_agree_on_the_sign": "yes"}, "the wurtzite phase's gap, in eV": {"r²SCAN+rVV10": -0.2, "r²SCAN": -0.19, "PBEsol": -0.17, "LDA": -0.19, "HSE06": -0.19, "methods_agree_on_the_sign": "yes"}, "the wurtzite phase's last filled and first empty levels, in eV": {"HSE06": [0.15, -0.04]}}, "phases": {"wurtzite": {"search": "PET-MAD relaxed 51 starts, of which 51 kept this phase, and r²SCAN+rVV10 refined 2.", "r²SCAN+rVV10": {"a_A": 3.171, "c_A": 5.112, "c_over_a": 1.612, "mean_u": 0.3794, "least_and_most_buckling_of_a_column_A": [0.41, 0.71], "volume_per_cation_site_A3": 22.26, "by_element": {"Al": {"coordination": 4.0, "bond_A": 1.902, "bader_charge_e": 2.5}, "In": {"coordination": 4.0, "bond_A": 2.104, "bader_charge_e": 1.55}, "N": {"coordination": 3.8, "bond_A": 1.919, "bader_charge_e": -2.34}}}, "r²SCAN": {"a_A": 3.176, "c_A": 5.12}, "PBEsol": {"a_A": 3.178, "c_A": 5.123}, "LDA": {"a_A": 3.153, "c_A": 5.084}, "gap_eV": {"r²SCAN+rVV10": 3.22, "r²SCAN": 3.23, "PBEsol": 2.67, "LDA": 2.86, "HSE06": 4.01}}, "layered hexagonal (held flat)": {"r²SCAN+rVV10": {"a_A": 3.363, "c_A": 4.324, "c_over_a": 1.286, "mean_u": 0.5, "least_and_most_buckling_of_a_column_A": [0.0, 0.0], "volume_per_cation_site_A3": 21.17, "by_element": {"Al": {"coordination": 4.4, "bond_A": 1.962, "bader_charge_e": 2.52}, "In": {"coordination": 4.8, "bond_A": 2.115, "bader_charge_e": 1.68}, "N": {"coordination": 4.4, "bond_A": 1.981, "bader_charge_e": -2.38}}}, "r²SCAN": {"a_A": 3.366, "c_A": 4.334}, "PBEsol": {"a_A": 3.372, "c_A": 4.331}, "LDA": {"a_A": 3.347, "c_A": 4.29}, "gap_eV": {"r²SCAN+rVV10": 2.76, "r²SCAN": 2.77, "PBEsol": 2.22, "LDA": 2.44, "HSE06": 3.53}, "last_filled_and_first_empty_levels'_shifts_from_the_wurtzite_phase_eV": {"HSE06": [0.82, 0.34]}}, "rock salt": {"search": "PET-MAD relaxed 51 starts, of which 51 kept this phase, and r²SCAN+rVV10 refined 2.", "r²SCAN+rVV10": {"a_A": 4.162, "volume_per_cation_site_A3": 18.02, "by_element": {"Al": {"coordination": 5.8, "bond_A": 2.049, "bader_charge_e": 2.53}, "In": {"coordination": 5.9, "bond_A": 2.188, "bader_charge_e": 1.74}, "N": {"coordination": 5.7, "bond_A": 2.066, "bader_charge_e": -2.4}}}, "r²SCAN": {"a_A": 4.168}, "PBEsol": {"a_A": 4.171}, "LDA": {"a_A": 4.137}, "gap_eV": {"r²SCAN+rVV10": 4.23, "r²SCAN": 4.2, "PBEsol": 3.39, "LDA": 3.47, "HSE06": 4.88}, "last_filled_and_first_empty_levels'_shifts_from_the_wurtzite_phase_eV": {"HSE06": [0.47, 1.34]}}, "zinc blende": {"search": "PET-MAD relaxed 51 starts, of which 51 kept this phase, and r²SCAN+rVV10 refined 2.", "r²SCAN+rVV10": {"a_A": 4.464, "volume_per_cation_site_A3": 22.24, "by_element": {"Al": {"coordination": 4.0, "bond_A": 1.9, "bader_charge_e": 2.49}, "In": {"coordination": 4.0, "bond_A": 2.118, "bader_charge_e": 1.52}, "N": {"coordination": 3.8, "bond_A": 1.918, "bader_charge_e": -2.33}}}, "r²SCAN": {"a_A": 4.47}, "PBEsol": {"a_A": 4.473}, "LDA": {"a_A": 4.438}, "gap_eV": {"r²SCAN+rVV10": 3.19, "r²SCAN": 3.19, "PBEsol": 2.63, "LDA": 2.83, "HSE06": 3.95}, "last_filled_and_first_empty_levels'_shifts_from_the_wurtzite_phase_eV": {"HSE06": [-0.14, -0.21]}}}, "r²SCAN+rVV10_structure_of_the_wurtzite_phase": {"cell_A": [[9.514, 0.0, 0.0], [0.0, 10.985, 0.0], [0.0, 0.0, 10.225]], "fractional_positions": {"Al": "0.9979 0.0091 0.9985; 0.1616 0.2533 0.9993; 0.9983 0.1676 0.2485; 0.1629 0.4155 0.2448; 0.9939 0.0065 0.5007; 0.1587 0.2529 0.4986; 0.9993 0.1690 0.7486; 0.1639 0.4160 0.7538; 0.9976 0.4925 0.9991; 0.9964 0.6615 0.2564; 0.1608 0.9195 0.2521; 0.9917 0.4934 0.4990; 0.9976 0.6612 0.7459; 0.1622 0.9204 0.7521; 0.3316 0.1720 0.2567; 0.5043 0.4177 0.2509; 0.5053 0.2531 0.4997; 0.3307 0.1716 0.7455; 0.5022 0.4190 0.7505; 0.3336 0.4988 0.9989; 0.5029 0.7415 0.9991; 0.3378 0.6669 0.2467; 0.5044 0.9128 0.2566; 0.5086 0.7472 0.5007; 0.3368 0.6660 0.7558; 0.5021 0.9125 0.7464; 0.8363 0.2535 0.9979; 0.6688 0.1670 0.2596; 0.8319 0.4159 0.2484; 0.6719 0.9985 0.5011; 0.8331 0.2506 0.4988; 0.6692 0.1680 0.7403; 0.8330 0.4154 0.7487; 0.6681 0.5008 0.9976; 0.6660 0.6651 0.2544; 0.8362 0.9174 0.2598; 0.6725 0.4985 0.4994; 0.8300 0.7479 0.4996; 0.6657 0.6643 0.7454; 0.8368 0.9176 0.7411", "In": "0.1630 0.7470 0.0003; 0.1639 0.7494 0.5001; 0.3344 0.0015 0.0020; 0.5023 0.2550 0.0011; 0.3367 0.0043 0.4987; 0.3330 0.4949 0.4988; 0.6713 0.0007 0.0013; 0.8327 0.7489 0.0009", "N": "0.9964 0.0018 0.1872; 0.1657 0.2486 0.1874; 0.9959 0.1684 0.4365; 0.1470 0.4111 0.4297; 0.0009 0.0044 0.6855; 0.1636 0.2525 0.6862; 0.9992 0.1727 0.9382; 0.1656 0.4164 0.9424; 0.9973 0.4990 0.1865; 0.1641 0.7491 0.2108; 0.9823 0.6539 0.4397; 0.1477 0.9287 0.4322; 0.9994 0.4960 0.6863; 0.1671 0.7501 0.7098; 0.9967 0.6444 0.9265; 0.1490 0.9261 0.9334; 0.3354 0.0009 0.2137; 0.5021 0.2490 0.2084; 0.3319 0.1895 0.4400; 0.5199 0.4114 0.4345; 0.3340 0.0009 0.7076; 0.5002 0.2525 0.6883; 0.3177 0.1790 0.9276; 0.5017 0.4331 0.9346; 0.3338 0.4980 0.1904; 0.5038 0.7499 0.1867; 0.3519 0.6742 0.4281; 0.5190 0.9077 0.4398; 0.3313 0.4994 0.7065; 0.4996 0.7470 0.6862; 0.3460 0.6588 0.9398; 0.5027 0.8975 0.9290; 0.6689 0.0005 0.2098; 0.8311 0.2497 0.1884; 0.6686 0.1644 0.4460; 0.8307 0.4128 0.4362; 0.6667 0.9994 0.6881; 0.8353 0.2513 0.6852; 0.6830 0.1761 0.9230; 0.8317 0.4157 0.9381; 0.6680 0.5012 0.1871; 0.8330 0.7510 0.2098; 0.6683 0.6627 0.4413; 0.8357 0.9157 0.4459; 0.6684 0.4986 0.6868; 0.8330 0.7489 0.6878; 0.6558 0.6579 0.9302; 0.8519 0.9239 0.9230"}}, "run_times": ["one phase's search with PET-MAD, and its r²SCAN+rVV10 relaxations in our DFT code, 4 runs (96 atoms): 151 to 222 s each on 8 vCPUs (AMD EPYC).", "one phase's search with PET-MAD, and its r²SCAN+rVV10 relaxations in our DFT code, 2 runs (96 atoms): 124 to 143 s each on 4 vCPUs (AMD EPYC).", "one route's r²SCAN+rVV10 relaxations and elastic bands in our DFT code, with starts and steps from PET-MAD (96 atoms): 566 s on 8 vCPUs (Intel Xeon).", "r²SCAN+rVV10 single points in our DFT code, with a search for lower electronic states and Bader charges (96 atoms): 653 s on 8 vCPUs (Intel Xeon).", "the phases, bands and saddle relaxed again in r²SCAN, in our DFT code, with steps from PET-MAD (96 atoms): 530 s on 8 vCPUs (Intel Xeon).", "r²SCAN single points in our DFT code, with a search for lower electronic states (96 atoms): 88 s on 8 vCPUs (AMD EPYC).", "the phases, bands and saddle relaxed again in PBEsol, in our DFT code, with steps from PET-MAD (96 atoms): 541 s on 8 vCPUs (Intel Xeon).", "PBEsol single points in our DFT code, with a search for lower electronic states (96 atoms): 112 s on 8 vCPUs (Intel Xeon).", "the phases, bands and saddle relaxed again in LDA, in our DFT code, with steps from PET-MAD (96 atoms): 336 s on 8 vCPUs (Intel Xeon).", "LDA single points in our DFT code, with a search for lower electronic states (96 atoms): 51 s on 8 vCPUs (AMD EPYC).", "HSE06 single points in our DFT code, with a search for lower electronic states (96 atoms): 950 s on 16 vCPUs (Intel Xeon)."]}